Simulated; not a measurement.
{"film": "amorphous Al₂SiO₅", "guest": "Fe", "charge": "+2", "method": "Plane-wave PAW DFT in our DFT code, at Γ, in fixed periodic cells with one added atom of the guest. Many starts were proposed by a learned potential, and r²SCAN found every structure here, with a cutoff of 330 eV, coarse grids and a held total spin. Energies are single points at those structures, with a free spin and the program's search for lower electronic states, in r²SCAN, r²SCAN+rVV10 and PBEsol at 570 eV, and in HSE06 and DD-PBE0 at 510 eV. (The cutoffs are smooth, and the program's warnings quote their upper ends, 10% higher.) Another method may prefer another site, spin or path than r²SCAN's. DD-PBE0 is PBE0 with 1/ε∞ of exact exchange, here 0.39. A full shell with a wide gap was tested for a magnetic state only in r²SCAN. There is no spin–orbit coupling, and no thermal or zero-point term. A cell's highest filled and lowest empty Kohn–Sham levels are given where they lie at the guest, shifted for its images, which can put them outside the gap.", "cells": "The film is modelled by 6 periodic cells, with no surface, which were chosen from 8 for a low energy, a wide gap and few dangling bonds. First the learned potential PET-MAD-S 1.6 quenched them from the melt at a median rate of about 70 K/ps, with springs to keep hot anions from pairing. r²SCAN, in an earlier build of our DFT code, then aged each by keeping whichever of over 100 local disturbances lowered it, and r²SCAN+rVV10 relaxed it to zero stress. This record uses 2 of them.", "check_against_measurements": "This film and charge haven't been checked. In the method's main check, which it missed, singly charged ions' barriers in SiO₂ and As₂Se₃ were about a quarter too low. Six looser comparisons were from 56% too low to 31% too high, and four disputed or doubtful measurements were missed by factors of 2 to 9.", "known_errors": "Cells' barriers scatter by a median 21% of their mean. A missed chain leaves a barrier too high, and a missed site too low. Searched twice as hard from another seed, 11 barriers under 2.8 eV moved by a mean of 7% (37% at worst). Higher ones are usually too high: 11 moved by a mean of 12% (39% at worst), mostly downwards. The RPA, at r²SCAN's structures, differed from 113 full shells' barriers by a mean of 4%, and VASP's r²SCAN from 14 barriers by 1%. In cells four times as large, 9 barriers at charge +1 moved by a mean of 1.4%, and 3 other saddles weren't found again. Real films have rarer and deeper traps, and other defects, than a few small cells do.", "film_alone": {"atoms_in_a_cell": {"Al": 28, "O": 70, "Si": 14}, "density_g_per_cm3": 2.85, "r²SCAN_permittivity_at_Γ_as_a_median_of_three_cells": {"static": 6.53, "optical": 2.55}, "gap_at_Γ_eV": {"r²SCAN": 4.64, "r²SCAN+rVV10": 4.55, "PBEsol": 3.92, "HSE06": 5.75, "DD-PBE0": 7.94}}, "definitions": "A cell's barrier is the highest top on the lowest chain of hops found that takes the guest from its lowest site to a site at least 10 Å away, and counts from the lowest site. The search, in r²SCAN, pulled the guest from the low sites in many directions, ran elastic bands between some of them, converged the saddles that mattered, and relaxed to both sides of each. The other methods were run only at the first site and r²SCAN's one or two highest tops, so they can miss their own highest. It's that atom's own barrier, with no field and no other defect. The charge is the whole cell's, and the barrier has no correction for its images. The film's strain energy is that of its atoms as they stand, with the guest taken away, over the untouched film. Its lasting change compares the last site with the first, each emptied and relaxed. Two of the film's atoms count as bonded up to 0.33 Å over their covalent radii's sum, unless both are Si, Ge, B or P and they share two or more N, O or C neighbours. A bond is listed as broken or made only if their distance also changes by over 0.5 Å, and a metal's contacts with metals, Si or Ge aren't listed.", "this_charge's_mean_energy_over_the_stablest_at_mid-gap_eV": {"r²SCAN": 0.0, "HSE06": 0.0}, "mean_barrier_eV": {"r²SCAN": 2.25, "r²SCAN+rVV10": 2.25, "PBEsol": 2.23, "HSE06": 2.26, "DD-PBE0": 2.34}, "methods_spread_percent_of_r²SCAN's": 5, "methods_agree_on_the_cells'_order": true, "rates": {"about": "log₁₀ of the rate a second of such a move, from each method's mean barrier, with an assumed prefactor of 10¹³ a second, no field, and the film and the charge unchanged. An error of 0.2 eV is 1.5 powers of ten at 400 °C.", "100 °C": {"r²SCAN": -17.4, "r²SCAN+rVV10": -17.4, "PBEsol": -17.1, "HSE06": -17.5, "DD-PBE0": -18.6, "r²SCAN's_slowest_and_fastest_cells": [-20.9, -14.0]}, "400 °C": {"r²SCAN": -3.8, "r²SCAN+rVV10": -3.8, "PBEsol": -3.7, "HSE06": -3.9, "DD-PBE0": -4.5, "r²SCAN's_slowest_and_fastest_cells": [-5.8, -1.9]}}, "by_cell": {"cell 1": {"search": "5 paths that a learned potential proposed, 350 pulls (4 of them drawing together atoms of the film that had lost a bond) and 10 bands met 140 sites and 41 converged saddles, in 14,063 force calls, of which the last 3,879 gained little or nothing. It had gone on from a lower site that was found after it first ended.", "barrier_eV": {"r²SCAN": 2.0, "r²SCAN+rVV10": 2.0, "PBEsol": 2.05, "HSE06": 1.95, "DD-PBE0": 1.9}, "r²SCAN": {"lowest_site": {"film's_bonds_changed": {"broken": {"Al–O": 4, "Si–O": 1}, "made": {"Al–O": 5, "Si–O": 1}}, "neighbours_Å": "O 1.95, O 1.98, O 2.10, O 2.25", "guest's_Bader_charge_e": 1.41, "cell's_moment_μB": 4.0, "guest's_Hirshfeld_moment_μB": 3.61, "highest_filled_level": {"over_the_film's_valence_edge_eV": 1.27, "share_on_the_guest": 0.9}, "lowest_empty_level": {"over_the_film's_valence_edge_eV": 3.02, "share_on_the_guest": 0.85}, "film's_strain_energy_eV": 3.15, "atoms_within_3.6_Å_of_the_guest_xyz": "O 0.40 -0.73 1.76; O 0.74 -1.06 -1.51; O -1.19 1.57 -0.72; O 0.64 1.83 1.12; O -0.80 -2.64 0.15; Al 1.55 0.67 2.23; Al -1.16 2.59 0.81; Al 0.22 -2.74 -1.27; O -1.56 -0.15 -2.72; Si -2.21 1.19 -1.95; Al 0.20 -2.65 1.76; Al 0.06 -0.74 -3.15; O -2.16 1.57 1.85; O 3.04 0.06 1.21; O 2.29 -2.50 0.71"}, "highest_top": {"distance_from_the_lowest_site_Å": 4.0, "film's_bonds_changed_since_then": {"broken": {"Al–O": 5}, "made": {"Al–O": 1, "Si–O": 1}}, "neighbours_Å": "O 1.92, O 2.06, O 2.16, O 2.26, O 2.44", "guest's_Bader_charge_e": 1.45, "cell's_moment_μB": 4.0, "guest's_Hirshfeld_moment_μB": 3.61, "highest_filled_level": {"over_the_film's_valence_edge_eV": 0.47, "share_on_the_guest": 0.9}, "lowest_empty_level": {"over_the_film's_valence_edge_eV": 1.99, "share_on_the_guest": 0.86}, "film's_strain_energy_eV": 3.18, "atoms_within_3.6_Å_of_the_guest_xyz": "O 0.45 -0.92 -1.63; O -1.49 1.07 0.93; O -1.14 -1.80 0.37; O 1.43 -0.17 1.74; O 0.57 2.34 -0.41; O 2.68 0.21 -0.85; Si 1.86 -0.26 -2.15; Al -0.62 2.72 0.79; Al -0.94 0.78 2.72; Al 2.89 0.21 0.85; O 0.15 2.25 2.30; Si -1.45 -2.15 1.95; O -2.02 -0.71 2.47; Al -1.40 -2.81 -1.05; Al -3.11 0.21 1.19; O -2.72 0.09 -2.05"}, "hops": [{"top_eV": 2.0, "neighbours_at_the_top_Å": "O 1.92, O 2.06, O 2.16, O 2.26, O 2.44", "next_site_eV": 0.92, "neighbours_there_Å": "O 1.98, O 2.10, O 2.19, O 2.30, O 2.35, O 2.57", "guest_moves_Å": 3.8, "film's_largest_move_Å": 1.7, "lesser_sites_passed": 6}, {"top_eV": 1.72, "neighbours_at_the_top_Å": "O 1.96, O 2.00, O 2.04, O 2.38, O 2.44", "next_site_eV": 0.16, "neighbours_there_Å": "O 1.87, O 2.03, O 2.05, O 2.35, O 2.53", "guest_moves_Å": 2.7, "film's_largest_move_Å": 0.9, "lesser_sites_passed": 2}, {"top_eV": 1.72, "neighbours_at_the_top_Å": "O 1.82, O 2.08, O 2.15, O 2.33, O 2.39, Si 2.43", "next_site_eV": 1.48, "neighbours_there_Å": "O 1.88, O 2.06, O 2.10, O 2.10, O 2.28", "guest_moves_Å": 2.4, "film's_largest_move_Å": 0.3}, {"top_eV": 1.88, "top_is": "a site with next to no barrier beside it", "neighbours_at_the_top_Å": "O 1.84, O 2.00, O 2.18, O 2.47", "next_site_eV": 0.49, "neighbours_there_Å": "O 1.82, O 2.02, O 2.04, O 2.54", "guest_moves_Å": 4.9, "film's_largest_move_Å": 1.0, "lesser_sites_passed": 5}, {"top_eV": 1.28, "neighbours_at_the_top_Å": "O 2.00, O 2.11, O 2.12, O 2.52", "next_site_eV": 1.09, "neighbours_there_Å": "O 2.06, O 2.08, O 2.21, O 2.50, O 2.50", "guest_moves_Å": 1.5, "film's_largest_move_Å": 1.0, "lesser_sites_passed": 1}, {"top_eV": 1.84, "top_is": "the highest point of a pull or a band, as no saddle converged", "neighbours_at_the_top_Å": "O 1.92, O 1.95, O 2.12, O 2.45", "next_site_eV": 1.74, "neighbours_there_Å": "O 1.98, O 1.98, O 2.07, O 2.26, O 2.35", "guest_moves_Å": 2.1, "film's_largest_move_Å": 0.4}], "film's_bonds_changed_at_the_end": {"broken": {"Al–O": 4, "Si–O": 1}, "made": {"Al–O": 4, "Si–O": 1}}, "lasting_change_in_the_film_eV": -0.05}}, "cell 2": {"search": "198 pulls and 8 bands met 85 sites and 19 converged saddles, in 7,567 force calls, of which the last 3,915 gained little or nothing.", "barrier_eV": {"r²SCAN": 2.51, "r²SCAN+rVV10": 2.49, "PBEsol": 2.4, "HSE06": 2.57, "DD-PBE0": 2.77}, "r²SCAN": {"lowest_site": {"film's_bonds_changed": {"broken": {"Al–O": 4, "Si–O": 1}, "made": {"Al–O": 2, "Si–O": 1}}, "neighbours_Å": "O 2.03, O 2.12, O 2.13, O 2.19, O 2.23", "guest's_Bader_charge_e": 1.48, "cell's_moment_μB": 4.0, "guest's_Hirshfeld_moment_μB": 3.65, "highest_filled_level": {"over_the_film's_valence_edge_eV": 0.42, "share_on_the_guest": 0.89}, "lowest_empty_level": {"over_the_film's_valence_edge_eV": 1.89, "share_on_the_guest": 0.88}, "film's_strain_energy_eV": 1.8, "atoms_within_3.6_Å_of_the_guest_xyz": "O -0.36 1.99 -0.16; O -0.67 -1.16 -1.64; O 1.14 -1.78 0.32; O -0.80 0.79 1.88; O 1.41 0.20 -1.71; O -1.91 -1.75 0.61; Si 0.62 -0.90 -2.62; Si -0.73 2.37 1.41; Si -2.13 -1.63 -0.99; Al 2.67 -1.08 0.85; O 3.23 0.44 0.18; Si 0.68 -3.34 0.18; Si -1.18 -0.09 3.21; O -0.24 -1.38 3.16; O -3.10 -0.52 -1.52; Al -0.75 3.12 -1.45"}, "highest_top": {"distance_from_the_lowest_site_Å": 9.6, "film's_bonds_changed_since_then": {"broken": {"Al–O": 3, "Si–O": 1}, "made": {"Al–O": 3, "Si–O": 1}}, "neighbours_Å": "O 1.96, O 2.02, O 2.33, O 2.34, O 2.51", "guest's_Bader_charge_e": 1.43, "cell's_moment_μB": 4.0, "guest's_Hirshfeld_moment_μB": 3.64, "highest_filled_level": {"over_the_film's_valence_edge_eV": -0.05, "share_on_the_guest": 0.91}, "lowest_empty_level": {"over_the_film's_valence_edge_eV": 1.58, "share_on_the_guest": 0.88}, "film's_strain_energy_eV": 3.81, "atoms_within_3.6_Å_of_the_guest_xyz": "O -1.44 -0.42 1.26; O 1.97 0.04 -0.45; O 0.99 1.88 0.94; O -0.56 -2.23 -0.42; O -0.37 -0.46 -2.44; Al -2.14 -1.53 -0.01; Al 2.20 1.83 -0.38; Si 2.69 -1.27 0.22; O -2.65 -0.39 -1.34; Al -1.27 -0.65 3.02; O 2.07 -2.60 -0.45; O -3.01 1.51 0.11; Si 0.60 -3.33 -0.13; O 2.56 -1.29 1.83"}, "hops": [{"top_eV": 1.13, "neighbours_at_the_top_Å": "O 1.98, O 2.19, O 2.20, O 2.28, O 2.41, Si 2.49", "next_site_eV": 0.76, "neighbours_there_Å": "O 2.00, O 2.10, O 2.23, O 2.26, O 2.46", "guest_moves_Å": 2.1, "film's_largest_move_Å": 0.8, "lesser_sites_passed": 1}, {"top_eV": 1.57, "neighbours_at_the_top_Å": "O 1.99, O 2.11, O 2.18, O 2.57", "next_site_eV": 1.16, "neighbours_there_Å": "O 1.94, O 2.04, O 2.07, O 2.15, O 2.37", "guest_moves_Å": 3.0, "film's_largest_move_Å": 0.4, "lesser_sites_passed": 1}, {"top_eV": 1.7, "neighbours_at_the_top_Å": "O 1.94, O 2.03, O 2.07, O 2.15, O 2.35", "next_site_eV": 0.92, "neighbours_there_Å": "O 1.93, O 2.03, O 2.07, O 2.14, O 2.38", "guest_moves_Å": 0.1, "film's_largest_move_Å": 1.1}, {"top_eV": 1.38, "neighbours_at_the_top_Å": "O 1.88, O 2.05, O 2.27, O 2.48", "next_site_eV": 0.83, "neighbours_there_Å": "O 1.99, O 2.00, O 2.08, O 2.23", "guest_moves_Å": 3.7, "film's_largest_move_Å": 0.4, "lesser_sites_passed": 1}, {"top_eV": 2.12, "neighbours_at_the_top_Å": "O 1.90, O 2.00, O 2.15, O 2.41, O 2.44", "next_site_eV": 1.39, "neighbours_there_Å": "O 1.97, O 1.99, O 2.06, O 2.31, O 2.37", "guest_moves_Å": 2.9, "film's_largest_move_Å": 0.4}, {"top_eV": 2.51, "neighbours_at_the_top_Å": "O 1.96, O 2.02, O 2.33, O 2.34, O 2.51", "next_site_eV": 2.01, "neighbours_there_Å": "O 1.90, O 1.95, O 2.15, O 2.27", "guest_moves_Å": 2.9, "film's_largest_move_Å": 0.8, "lesser_sites_passed": 1}], "film's_bonds_changed_at_the_end": {"broken": {"Al–O": 3, "Si–O": 1}, "made": {"Al–O": 3, "Si–O": 1}}, "lasting_change_in_the_film_eV": 0.0}}}, "run_times": ["further relaxations at one charge, in r²SCAN at the searches' cutoff, in our DFT code, 2 runs (113 atoms): 138 to 145 s each on one H100.", "a stretch of the search for hops, in r²SCAN at the searches' cutoff, in our DFT code, 4 runs (113 atoms): 933 to 2,455 s each on one H100.", "relaxations of the film with the guest taken out, in r²SCAN at the searches' cutoff, in our DFT code, 3 runs (112 atoms): 158 to 349 s each on 4 vCPUs (AMD EPYC 9755).", "single points in r²SCAN, with the search for lower states, in our DFT code, 8 runs (112 to 113 atoms): 101 to 1,074 s each on 8 vCPUs (AMD EPYC 9755).", "searches for saddles and their ends with a learned potential, and not DFT, 2 runs (113 atoms): 343 to 354 s each on one shared H100.", "saddles from proposed paths, in r²SCAN at the searches' cutoff, in our DFT code (113 atoms): 220 s on one H100.", "single points in r²SCAN, then r²SCAN+rVV10, then PBEsol, with the search for lower states, in our DFT code, 5 runs (113 atoms): 280 to 415 s each on 8 vCPUs (AMD EPYC 9755).", "single points in HSE06, then DD-PBE0, with the search for lower states, in our DFT code, 5 runs (113 atoms): 31 to 44 s each on one H100.", "bands that could complete a lower chain, in r²SCAN at the searches' cutoff, in our DFT code (113 atoms): 72 s on one H100."]}